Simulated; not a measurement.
{"title": "A matched pair for the selective deposition of Ru: RuO₄, with no inhibitor, on CoSi₂(111) and on SiO₂", "precursor": "RuO₄ [ruthenium tetroxide]", "co-reactant": "H₂ [hydrogen]", "series": ["Selective deposition: RuO₄ [ruthenium tetroxide], with no inhibitor, on two surfaces. The first is each member in turn, and the second is amorphous SiO₂ with 4.1 OH per nm²", "Selective deposition: each precursor, with no inhibitor, on two surfaces. The first is bare CoSi₂(111), ending in a Si–Co–Si trilayer, and the second is amorphous SiO₂ with 4.1 OH per nm²"], "method": "Plane-wave PAW DFT, on periodic slabs. Learned potentials quenched any glass and proposed the poses and paths, and r²SCAN+rVV10 refined the lowest, so it gives the structures, bond lengths and charges. The other functionals' energies are single points on those structures, with hybrids only where the slab has a gap. A lower pose or path may exist, and only a few sorts of first reaction were searched.", "known_errors": "Such calculations failed our test of whether they predict a measured selectivity. A kinetic rule, which we fixed beforehand, turned their energies into a call of growth on one surface, on the other, or with no selectivity. It was right for 22 of 50 published cases (44%), where always saying “no selectivity” is right for 25. Of the 25 selective cases it got 6 and had 3 backwards, and it called 9 of the other 25 selective. Where all the functionals agreed it was right for 19 of 38. On 24 further cases it got 11, as does that same guess. This tests the slabs, the energies and that rule together, and says nothing of any one energy's accuracy. The simpler comparisons of rates that are given here weren't tested themselves, and neither they nor the methods' agreement should be read as a forecast of whether or where a film grows. Each surface is one small, ideal patch, which is taken to stay as it is. A rate is that of the most reactive site that was found, however scarce, so a face with few such sites can seem as reactive as one with many. Steps, grain boundaries, dirt, later reactions, the precursor's decomposition in the gas and the growth of nuclei are left out, so a ratio of first steps' rates isn't a film's selectivity. This method's transition states missed our check against measurements: r²SCAN+rVV10 put 18 of 19, mostly of small molecules on silicon and metals, lower against the gas than experiments do, and was off by 0.38 eV on average (76% of their mean size, or 3.7 decades in a rate at 250 °C), and rev-vdW-DF2 by 0.30 eV (59%). A second check judged r²SCAN+rVV10's mean errors by pass marks that we fixed beforehand. Its measurements are mostly of small molecules, and its desorptions mostly of weakly bound ones, near 200 K. The 55 free-energy barriers to desorption from metals were 22% off, mostly too high, which passes, but is no better than guessing one value for all (rev-vdW-DF2 was 30% off, mostly too low, and misses). Without Au and Ag r²SCAN+rVV10's error is 32%, which would miss. The 31 on bare oxides and graphite were 18% off, which passes (rev-vdW-DF2 was 29% off, and misses). The 20 prefactors of desorption were 1.5 decades off, mostly too high, which only just passes, but is no better than guessing one value for all. The 16 free-energy barriers to a first reaction on metals were 26% off, mostly too low, which misses (rev-vdW-DF2 was 26% off, mostly too low, and misses). The 14 free-energy barriers to a layer's decomposition on metals were 51% off, mostly too high, which misses, and is no better than guessing one value for all (rev-vdW-DF2 was 50% off, and misses). The worst was four times too high, in a perfect layer that left its fragments no free site, and 3 more layers gave no value. The 10 chances that a precursor reacts at a collision were 4.2 decades off, too high in 8, which misses, and is no better than guessing one value for all (rev-vdW-DF2 was 4.0 decades off, too high in 8, and misses). About half of those references are our estimates from the dose that saturates a face, whereas the calculation is for its best site. The 12 chances that H₂ or CH₄ reacts at a collision with a metal were 1.6 decades off, too high in 12, which passes (rev-vdW-DF2 was 1.0 decades off, too high in 10, and passes). The 43 full layers' densities were 27% off, which misses. On metals the outcome was right for 42 of 43 molecules that react on heating, and 18 of 27 that leave whole, which misses. Another 5 of its slowest cases hadn't ended. No rate was checked for a precursor of Mo, Ru or Hf, on a native oxide, or for any precursor on a layer. The SiO₂ slab isn't in its lowest form. The values here count from the slab as it was prepared, unless they say otherwise.", "definitions": "Energies are electronic ones, in eV, with no zero-point term. A binding energy, a top and a reaction energy count from the surface and the molecule apart, and are negative where they lie lower. A reaction's top is its highest saddle, or what stands in for one, and its products may lie higher still. Its barrier is that top above the whole molecule's bound state, as it's given. No barrier was searched between that state and the gas or a path's start, so the desorption barrier is taken as the binding's size. A reaction's values are those of the site where its path was followed, and its product may lie lower at another. A table of the fastest reaction's rates takes each method's own fastest at each temperature. A star marks what is bound to the surface, and ·H a molecule or ligand that has taken up a hydrogen.", "rates": {"about": "Rates are by transition-state theory, from each named method's energies on r²SCAN+rVV10's structures, with a value for each temperature. The spread is the range of the methods' logarithms. rev-vdW-DF2 and optB88-vdW are close kin, so their agreement shows little. Gases are ideal, with their translation, rigid rotation, symmetry number and spin. Calculated vibrations are r²SCAN+rVV10's harmonic ones, of the whole molecule and of the surface's light atoms that it engages. A small imaginary one counts as real, and any under 50 cm⁻¹ is raised to that. Estimated vibrations come from a rule of ours, which turns a gas's rigid motions into soft vibrations and is fitted to calculated ones, so their prefactors are only typical ones. On 919 calculated states, most of them outside that fit, it misses the free energy's thermal part by 12% on average (about 13-fold in a rate at 280 °C), and by far more with bulky ligands, so it's shifted to match a like calculated state where there is one. Every site is taken to cover 0.2 nm², to match the calculated one, to ignore its neighbours and to trap each molecule that strikes it while it's empty. Desorption follows from that by detailed balance. “At once” marks a constant over kT/h, about 10¹³ s⁻¹, where this theory fails and no spread is given. A reaction's rate is how fast an unreacted site is converted for good, if that were its only reaction. A product can fall back until its by-product leaves, or until a further step uses it up, which is assumed to take a second. Only the time that a site spends unreacted is counted, so a rate can exceed that step's. An H atom that splits off an arriving molecule on a metal is assumed not to return. The rate includes the wait for a molecule, so it can't exceed the collisions, and methods that all reach that limit may still differ on the barrier. Tunnelling, other conformers and a weakly bound molecule's free gliding are left out, so the spread isn't the whole error. These are single steps on an ideal face, and not rates of growth.", "celsius": [150, 250, 350], "pressures_Pa": {"precursor": 10, "co-reactant": 100}}, "surfaces": {"CoSi₂(111)": {"is": "bare CoSi₂(111), ending in a Si–Co–Si trilayer", "work_function_eV": {"r²SCAN+rVV10": 5.33}}, "SiO₂": {"is": "amorphous SiO₂ with 4.1 OH per nm²", "note": "This is one patch of 1.5 nm² of one glass, whose sites differ from each other and from other patches'. It has strained small rings, and hollows about 5 Å deep.", "slab's_band_edges_from_the_vacuum_eV": {"r²SCAN+rVV10": {"highest_filled": -8.15, "lowest_empty": -1.93}, "HSE06-D3(BJ)": {"highest_filled": -9.09, "lowest_empty": -1.75}}}}, "precursor_on_the_clean_surfaces": {"CoSi₂(111)": {"cell": "1.10 nm², 81 atoms before the gas, 3×3 k-points and 540 eV", "doubts": ["Some of these results are doubtful; see the notes after them."], "whole_molecule": {"held_by": "3 bonds between its O and the face's Si and 3 bonds between its O and the face's Co", "shortest_distances_Å": {"its O to the face's Si": 1.67, "its O to the face's Co": 2.15}, "its_most_stretched_bond": "Ru–O, by 18%", "bader_charge_of_the_bound_molecule_e": -2.9, "binding_energy_eV": {"r²SCAN+rVV10": -5.99, "rev-vdW-DF2": -4.97, "optB88-vdW": -5.12, "spread": "1.02 eV (17%)"}, "vibrations": "calculated", "desorption": {"log10_prefactor_per_second_at_250_C": 17.8, "log10_rate_constant_per_second": {"r²SCAN+rVV10": [-52.3, -38.9, -29.8], "rev-vdW-DF2": [-40.3, -29.2, -21.7], "optB88-vdW": [-42.0, -30.6, -22.8], "spread": [12.0, 9.7, 8.1]}}}, "fastest_reaction_by_r²SCAN+rVV10_at_250_C": {"equation": "RuO₄ → RuO₃* + O*, with further changes of bonds (one of its paths)", "doubts": ["Some of these results are doubtful; see the notes after them."], "sort": "scission of its Ru–O bond", "lengths_at_its_top_Å": {"Ru–O, parting": 2.84}, "bader_charge_of_the_gas's_atoms_at_its_end_e": -5.08, "barrier_eV": "Its top lies below the bound state that is given.", "top_eV": {"r²SCAN+rVV10": -6.91, "rev-vdW-DF2": -5.82, "optB88-vdW": -5.92, "spread": "1.09 eV (16%)"}, "reaction_energy_eV": {"r²SCAN+rVV10": -8.02, "rev-vdW-DF2": -6.9, "optB88-vdW": -6.98, "spread": "1.12 eV (14%)"}, "vibrations": "calculated", "notes_on_the_results": {"doubts": ["One of its bonds parts where no saddle was located, so its saddle is that of another stage.", "Bonds other than its own changed too, and the energies include that."]}}, "log10_rate_of_the_fastest_reaction_per_site_per_second": {"r²SCAN+rVV10": [4.3, 4.3, 4.2], "rev-vdW-DF2": [4.3, 4.3, 4.2], "optB88-vdW": [4.3, 4.3, 4.2], "spread": [0.0, 0.0, 0.0]}, "other_reactions": [{"equation": "RuO₄ → RuO₃* + O*, with further changes of bonds (one of its paths)", "doubts": ["Some of these results are doubtful; see the notes after them."], "r²SCAN+rVV10": {"top_eV": -5.63, "reaction_energy_eV": -8.08}, "notes_on_the_results": {"doubts": ["Its saddle is very loose, or another motion's.", "Bonds other than its own changed too, and the energies include that."]}}], "notes_on_the_results": {"doubts": ["One of its paths starts from a minimum at about -7.3 eV in r²SCAN+rVV10, which lies below the bound molecule but wasn't counted as whole. A molecule that settles there is held more firmly, and may face higher barriers, than is given."]}}, "SiO₂": {"cell": "1.45 nm², 101 atoms before the gas, 1×1 k-points and 540 eV", "whole_molecule": {"held_by": "no bond or hydrogen bond, going by distances", "shortest_distances_Å": {"its Ru to the face's O": 3.24}, "bader_charge_of_the_bound_molecule_e": -0.02, "binding_energy_eV": {"r²SCAN+rVV10": -0.64, "rev-vdW-DF2": -0.49, "optB88-vdW": -0.7, "HSE06-D3(BJ)": -0.7, "ωB97M-V": -0.62, "spread": "0.21 eV (33%)"}, "vibrations": "calculated", "desorption": {"log10_prefactor_per_second_at_250_C": 15.2, "log10_rate_constant_per_second": {"r²SCAN+rVV10": [8.9, 10.1, 10.9], "rev-vdW-DF2": [10.6, 11.5, 12.1], "optB88-vdW": [8.2, 9.5, 10.4], "HSE06-D3(BJ)": [8.2, 9.6, 10.5], "ωB97M-V": [9.1, 10.3, 11.1], "spread": [2.4, 2.0, 1.7]}}}, "fastest_reaction_by_r²SCAN+rVV10_at_250_C": {"equation": "O–H* + RuO₄ → O–RuO₃(OH)*", "doubts": ["Some of these results are doubtful; see the notes after them."], "sort": "addition of the face's O–H to its oxo ligand", "lengths_at_its_top_Å": {"O–H, parting": 1.39, "H–O, forming": 1.07, "Ru–O, forming": 2.22}, "bader_charge_of_the_gas's_atoms_at_its_end_e": -0.1, "barrier_eV": {"r²SCAN+rVV10": 1.28, "rev-vdW-DF2": 1.2, "optB88-vdW": 1.24, "HSE06-D3(BJ)": 1.5, "ωB97M-V": 1.59, "spread": "0.39 eV (30%)"}, "top_eV": {"r²SCAN+rVV10": 0.64, "rev-vdW-DF2": 0.71, "optB88-vdW": 0.53, "HSE06-D3(BJ)": 0.81, "ωB97M-V": 0.97, "spread": "0.44 eV (69%)"}, "reaction_energy_eV": {"r²SCAN+rVV10": 0.51, "rev-vdW-DF2": 0.62, "optB88-vdW": 0.41, "HSE06-D3(BJ)": 0.64, "ωB97M-V": 0.67, "spread": "0.26 eV (51%)"}, "vibrations": "calculated", "log10_prefactor_per_second_at_250_C": 11.0, "notes_on_the_results": {"doubts": ["By r²SCAN+rVV10 at 250 °C its product mostly falls back, so its rate rests on the assumed further step, and would be higher if that is quicker."]}}, "log10_rate_of_the_fastest_reaction_per_site_per_second": {"r²SCAN+rVV10": [-19.1, -17.8, -16.9], "rev-vdW-DF2": [-20.4, -18.8, -17.7], "optB88-vdW": [-17.9, -16.8, -16.0], "HSE06-D3(BJ)": [-20.7, -19.1, -17.9], "ωB97M-V": [-21.1, -19.4, -18.2], "spread": [3.2, 2.6, 2.2]}}}, "co_reactant_on_the_clean_surface": {"CoSi₂(111)": {"cell": "1.10 nm², 81 atoms before the gas, 3×3 k-points and 510 eV", "whole_molecule": {"held_by": "no bond or hydrogen bond, going by distances", "shortest_distances_Å": {"its H to the face's Si": 3.5}, "bader_charge_of_the_bound_molecule_e": -0.01, "binding_energy_eV": {"r²SCAN+rVV10": -0.04, "rev-vdW-DF2": -0.06, "optB88-vdW": -0.08, "spread": "0.04 eV"}, "vibrations": "calculated", "desorption": {"log10_prefactor_per_second_at_250_C": 11.0, "log10_rate_constant_per_second": {"r²SCAN+rVV10": [11.5, 11.4, 11.3], "rev-vdW-DF2": [11.3, 11.2, 11.2], "optB88-vdW": [11.0, 11.0, 11.0], "spread": [0.5, 0.4, 0.3]}}}, "fastest_reaction_by_r²SCAN+rVV10_at_250_C": {"equation": "H₂ → H* + H* (one of its paths)", "doubts": ["Some of these results are doubtful; see the notes after them."], "sort": "a reaction in which its H–H bond parts", "lengths_at_its_top_Å": {"H–H, parting": 0.76, "H–Si, forming": 2.72}, "bader_charge_of_the_gas's_atoms_at_its_end_e": -0.92, "barrier_eV": {"r²SCAN+rVV10": 0.35, "rev-vdW-DF2": 0.48, "optB88-vdW": 0.52, "spread": "0.17 eV (49%)"}, "top_eV": {"r²SCAN+rVV10": 0.3, "rev-vdW-DF2": 0.42, "optB88-vdW": 0.44, "spread": "0.14 eV (47%)"}, "reaction_energy_eV": {"r²SCAN+rVV10": -0.82, "rev-vdW-DF2": -0.55, "optB88-vdW": -0.47, "spread": "0.35 eV (43%)"}, "vibrations": "calculated", "log10_prefactor_per_second_at_250_C": 11.0, "notes_on_the_results": {"doubts": ["By r²SCAN+rVV10 at 250 °C its H could return within a second, so its rate holds only if that H is carried off."]}}, "log10_rate_of_the_fastest_reaction_per_site_per_second": {"r²SCAN+rVV10": [1.8, 2.6, 3.2], "rev-vdW-DF2": [0.5, 1.6, 2.3], "optB88-vdW": [0.2, 1.3, 2.1], "spread": [1.6, 1.3, 1.1]}, "other_reactions": [{"equation": "H₂ → H* + H* (one of its paths)", "r²SCAN+rVV10": {"top_eV": 0.31, "reaction_energy_eV": -0.82}}]}}, "comparison": {"about": "These are calculated steps on ideal slabs, and no forecast of whether or where a film grows, even where the methods agree. A rule that we built on such steps called 22 of 50 published cases of selective deposition rightly (44%), where always saying “no selectivity” gets 25. What follows comes from the same states as the rates above. The precursor's uptake is how often an empty site gains it for at least a second. Where the bound molecule stays that long, every collision is assumed to count, less any that a calculated saddle before that state turns back. Otherwise it's the collisions times the chance of its likeliest reaction that leaves its central atom there. It has a range where a product can fall back or carry that atom off, or where the whole molecule, if it ignored its neighbours, would fill most sites but leaves within a second, as the further step that uses that state up takes a second or no time. Where r²SCAN+rVV10 has a by-product leave within that second, its calculated exit is the further step, and gives no range.", "log10_of_the_precursor's_uptake_on_CoSi₂(111)_over_that_on_SiO₂": {"r²SCAN+rVV10": ["11.3 to 23.4", "10.0 to 22.0", "9.1 to 21.1"], "rev-vdW-DF2": ["12.2 to 24.7", "10.7 to 23.1", "9.6 to 21.9"], "optB88-vdW": ["10.1 to 22.2", "9.0 to 21.1", "8.2 to 20.3"], "spread": [2.5, 2.0, 1.6]}, "at_250_C": "By r²SCAN+rVV10, on CoSi₂(111) the precursor binds by 6.0 eV and stays, and is assumed to be taken up at every collision, which is an upper limit, as any barrier on its way in is left out. On SiO₂ the precursor is taken up by reacting (O–H* + RuO₄ → O–RuO₃(OH)*), at under 10^-10 s⁻¹, or at about 10^-6 s⁻¹ if that product, which can fall back, is used up at once. Its calculated uptake is at least tenfold faster on CoSi₂(111) by all 3 methods."}, "run_times": {"about": "Measured hours of all the calculations that this pair draws on, most of which other records share. A card is a GPU.", "programs": ["dft", "dft", "PET-MAD-S 1.6.0", "simple-dftd3 1.7"], "r²SCAN+rVV10": {"core_hours": 567.58}, "rev-vdW-DF2": {"core_hours": 32.39}, "optB88-vdW": {"core_hours": 34.33}, "HSE06-D3(BJ)": {"core_hours": 0.04, "card_hours": 0.03}, "ωB97M-V": {"core_hours": 0.08, "card_hours": 0.05}, "searches, and other runs": {"core_hours": 106.76, "card_hours": 0.04}}}